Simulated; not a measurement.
{"formula": "La3Au3Sb4", "space_group": "I-43d", "property": "core-level binding energy in X-ray photoemission", "of": {"line": "Sb 3d5/2"}, "method": {"name": "HSE06 without the valence electrons' spin–orbit coupling, with a core electron taken out of one atom in a supercell of 40 atoms, and the valence electrons relaxed (ΔSCF)", "program": "dft", "known_error": "In our tests without moments, this calculation in HSE06 put 15 measured lines of elements past Ti too low by 0.4 to 2.8 eV, so only differences between one element's crystals should be set against measurements."}, "notes": ["The hole leaves the supercell charged. The DFT code adds 0.09 eV for its periodic images, with the electrons' permittivity of 22.5 that it gives in r²SCAN.", "Counted from the valence band's top, an energy tells as much of that top as of the atom's charge, and a spectrum that is counted from the Fermi level would lie higher.", "If the valence band's top is mainly of the p states of Sb, spin–orbit coupling would raise it, and the energy with it, by tenths of an eV.", "The energies are the calculation's own, with no measured line to set their scale. In the supercell, the DFT code's search for a lower state of the electrons was off. Satellites, vibrations and surfaces are left out.", "The remaining notes are on the crystal's structure and ground state.", "Without spin–orbit coupling, a narrow gap in r²SCAN+rVV10 of a compound of Sb, Te, Hg or Tl can be too wide as well as too narrow.", "With spin–orbit coupling a gap in r²SCAN+rVV10 is usually too narrow, so it needn't be nearer the real one than the gap without."], "caution": "The crystal's structure or ground state is in some doubt; see the notes after the results.", "structure": {"cell": {"a": 10.158}, "sites": [["La", "12a", 0.375, 0, 0.25], ["Au", "12b", 0.875, 0, 0.25], ["Sb", "16c", 0.0846, 0.0846, 0.0846]], "relaxed_in": "r²SCAN+rVV10", "starting_structure": "a calculated one from the Materials Project"}, "values": {"binding_energy_from_the_valence_band_top_eV": 524.52, "counted_from": "the valence band's top"}, "ground_state": {"method": "r²SCAN+rVV10", "program": "dft", "energy_above_hull_meV_per_atom": 0, "magnetic_order": "none"}, "notes_on_the_results": {"notes": ["The same calculation in plain r²SCAN gives 527.15 eV. Part of that difference is the core's own, and alike in all of the element's crystals.", "The remaining notes are on the crystal's structure and ground state.", "The ground state's band edges weren't searched for again with spin–orbit coupling, so its gap with that may be too wide."]}, "run_times": {"this_property": ["HSE06 single point (20 atoms, 16 k-points): 49 s on 16 vCPUs (AMD EPYC).", "r²SCAN DFPT permittivity and Born charges with their ground state (20 atoms, 4×4×4 k-mesh, further k-points of its own for the field's response): 94 s on 16 vCPUs (AMD EPYC).", "pydefect, image-charge correction: 2 s on 4 vCPUs (AMD EPYC).", "HSE06 ΔSCF core-level binding energy from a ground state and a spin-polarised core-hole run (40 atoms, 2×2×2 k-mesh): 30 min on 32 vCPUs (AMD EPYC).", "r²SCAN+rVV10 single point (20 atoms, 16 k-points): 15 s on 4 vCPUs (AMD EPYC).", "r²SCAN single point (20 atoms, 16 k-points): 15 s on 4 vCPUs (AMD EPYC).", "r²SCAN ΔSCF core-level binding energy from a ground state and a spin-polarised core-hole run (40 atoms, 2×2×2 k-mesh): 67 s on 16 vCPUs (AMD EPYC).", "Together these used 17 vCPU-hours."]}}